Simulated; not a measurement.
{"formula": "K2PaNpO6", "space_group": "Fm-3m", "property": "magnetic ground state among collinear orders", "method": {"name": "r²SCAN", "program": "dft", "known_error": "On compounds of Ce, Yb and the actinides in our tests, it told rightly whether a magnet has a net moment or is an antiferromagnet in 29 of 41, and gave moments to 30 of 43 that have no magnetic order."}, "notes": ["The moments are spins alone, and a site's is that within a sphere whose radius is about 0.4 of its atom's shortest bond.", "The values with spin–orbit coupling rest on a further run, with no atom moved and the spins started along c. All the others leave it out. A small change in an actinide's spin doesn't show that the coupling matters little.", "Few compounds of Pa have been made, so a missing competing phase is likelier than usual.", "A partly filled 5f shell has several states in r²SCAN, and a calculation can end in one that is up to 0.1 eV per atom above the lowest, with another gap and another ranking of the magnetic orders.", "The moments on neptunium are the spins alone, without the orbital moment, which opposes the spin and is usually as large or larger. The real moments on neptunium, and their order, may be quite different, or they may vanish.", "r²SCAN puts the filled 5f levels of neptunium too high and the empty ones too low, so the real gap may be much wider than r²SCAN's, as it was by 1.5 to 2 eV in our tests of three dioxides.", "With spin–orbit coupling a gap in r²SCAN is usually too narrow, so it needn't be nearer the real one than the gap without."], "caution": "Some of these results are doubtful; see the notes after them.", "structure": {"cell": {"a": 8.634}, "sites": [["K", "8c", 0.25, 0.25, 0.25], ["Pa", "4a", 0, 0, 0], ["Np", "4b", 0.5, 0.5, 0.5], ["O", "24e", 0.2517, 0, 0]], "relaxed_in": "r²SCAN", "starting_structure": "a calculated one from the Alexandria database"}, "values": {"magnetic_order": "ferromagnetic", "kind_of_order_is_decided_in_this_method": false, "net_moment_μB_per_formula_unit": 2.0, "magnetisation_T": 0.14, "site_moments_μB": {"Np": 1.83, "O": -0.03}, "with_spin_orbit": {"sizes_of_spin_moments_μB": {"Np": 1.7}, "net_spin_moment_μB_per_formula_unit": 1.88}, "without_it_on_the_same_k_points": {"sizes_of_spin_moments_μB": {"Np": 1.83}, "net_spin_moment_μB_per_formula_unit": 2.0}, "list_of_orders_from_another_structure_or_filling": [{"order": "parallel spins", "energy_meV_per_magnetic_atom": 0}, {"order": "spins opposed in 2/3 of the Np–Np pairs at 6.09 Å and 1/3 at 6.12 Å", "energy_meV_per_magnetic_atom": 0.0}, {"order": "spins opposed in none of the Np–Np pairs at 6.09 Å and all at 6.12 Å", "energy_meV_per_magnetic_atom": 0.9}, {"order": "spins opposed in 2/3 of the Np–Np pairs at 6.09 Å and 2/3 at 6.12 Å", "energy_meV_per_magnetic_atom": 1.4}]}, "ground_state": {"method": "r²SCAN", "program": "dft", "energy_above_hull_meV_per_atom": 19}, "notes_on_the_results": {"notes": ["By their coarse meshes of k-points, the list's energies can be several meV off.", "The runs in the list of orders had another structure, spin state or filling of the orbitals than the ground state, so their energies don't measure the coupling of its spins.", "The magnetic order is undecided, since the lowest states are too close to rank with confidence. One of them has opposed spins and no net moment, and the values are for another.", "This is the lowest state found from 12 collinear starts. The list's distances and energies, per Np, are from rougher runs with fewer k-points, on one structure close to the final one. With the two compared states relaxed and with the full k-points, the best other state lies within 0.1 meV per Np of it. The gap depends on the order: in r²SCAN and on the same k-points, another state, with opposed spins and no net moment, has a gap that is 0.17 eV wider.", "Parallel spins gain 418 meV per Np on leaving the crystal's symmetry, under which the electrons share a degenerate level's orbitals equally. That comes from filling some of those orbitals rather than others, together with the distortion, and mostly from the filling if the atoms hardly move.", "Spin–orbit coupling, which the search of orders leaves out, splits an f shell's levels by itself, so the real crystal may gain nothing by distorting.", "A distortion to a lower symmetry strains the crystal by up to 0.5%, which is averaged out in the structure that is given."]}}